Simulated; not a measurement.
{"formula": "FeRhSi", "space_group": "P4/nmm", "property": "orbital make-up of the electronic states", "method": {"name": "r²SCAN, with Löwdin's projections of the states", "program": "our DFT code", "known_error": "In our tests on 61 crystals, our DFT code and VASP agreed within 0.05 eV on a centre and 1 point on a share nine times in ten, but another choice of orbitals often changes a share by 10 to 60% of itself, and typically moves a centre by 0.1 eV, or by 0.3 for an early metal's d and 0.7 for a metal's p."}, "notes": ["Our DFT code projects the states on free atoms' orbitals, made orthogonal by Löwdin's method, and our own script averages over energy, so counts and shares are approximate.", "A shell's centre is the mean energy of the middle 80% of its filled states, over all its element's atoms, and its marks are the means around their 10% and 90% points. Its count includes its share of the bonds, so a formally empty shell has one too.", "Energies are from the Fermi level, and states are counted down to −12 eV, or −17 for Si 3p. A shell may have gaps between its marks, so its centre is a mean and needn't be a level. Weight in a distant band can pull a mark far out, and the centre too.", "Densities of states are of both spins, and are converged to about 5%, except beside narrow peaks and in dips. Those at the Fermi level are averaged over about 0.1 eV, so beside a steep edge they take in its tail.", "The rest of the states lies in shells that aren't named, such as most elements' outer s, or in no orbital, as between the atoms. Most metals' empty p shells aren't projected on, so their neighbours' counts and shares take in part of that weight.", "The remaining notes are on the crystal's structure and ground state.", "r²SCAN puts the magnetic metals Cr, Fe and Co too low in energy beside many of their compounds, so one that has been made can seem unstable, most of all where that element is among its competing phases.", "r²SCAN can give a metal moments that are too large, or that the real one lacks, and can choose the wrong order."], "values": {"filled_shells": {"Fe 3d": {"electrons_per_atom": 6.7, "centre_eV": -3.19, "lower_mark_eV": -5.4, "upper_mark_eV": -1.2}, "Rh 4d": {"electrons_per_atom": 8.4, "centre_eV": -3.19, "lower_mark_eV": -5.7, "upper_mark_eV": -1.2}, "Si 3p": {"electrons_per_atom": 2.9, "centre_eV": -4.7, "lower_mark_eV": -6.9, "upper_mark_eV": -1.5}}, "states_at_the_fermi_level_per_eV_per_atom": 0.26, "mean_states_per_eV_per_atom_in_ranges_from_the_fermi_level": {"−1.5 to 0 eV": 0.61, "−0.3 to 0 eV": 0.23, "0 to 0.3 eV": 0.31, "0 to 1.5 eV": 0.62}, "shares_at_the_fermi_level_percent": {"Fe 3d": 52, "Rh 4d": 29, "Si 3p": 12, "the rest": 6}, "states_at_the_fermi_level_per_eV_per_atom_of_its_element": {"Fe 3d": 0.41, "Rh 4d": 0.23, "Si 3p": 0.096}}, "structure": {"origin_choice": 2, "cell": {"a": 3.474, "c": 6.295}, "sites": [["Fe", "2a", 0.75, 0.25, 0], ["Rh", "2c", 0.25, 0.25, 0.3534], ["Si", "2c", 0.25, 0.25, 0.7246]], "relaxed_in": "r²SCAN", "starting_structure": "a calculated one from the Alexandria database"}, "ground_state": {"method": "r²SCAN", "program": "our DFT code", "energy_above_hull_meV_per_atom": 22, "magnetic_order": "antiferromagnetic"}, "notes_on_the_results": {"notes": ["Within 1.5 eV of the Fermi level the density of states, per eV and atom and averaged over about 0.1 eV, is highest (1.44) at the lower end of that range. Within 1.5 eV of the Fermi level it is lowest (0.22) at −0.30 eV."]}, "run_times": {"this_property": ["Our DFT code, r²SCAN single point with density of states (12 atoms, 300 k-points, 2,166-point k-mesh for the density of states, spin-polarised): 23 s on 16 vCPUs (AMD EPYC)."]}}